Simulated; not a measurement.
{"material": "amorphous Hf₀.₇Al₀.₃O₁.₈₅ on GaAs", "family": "amorphous insulators on silicon, germanium and other cubic channels", "design": {"channel": "GaAs", "host": "Hf", "guest": "Al", "share": 0.3, "nitrogen": 0}, "what": "one periodic stack of amorphous Hf₀.₇Al₀.₃O₁.₈₅ and GaAs(001), with two interfaces", "formula": "Al14Ga48Hf33As40O99", "method": "A stack is periodic, with two abrupt interfaces on GaAs(001), and has no native oxide, interlayer, hydrogen or fixed charge. Both of the channel's faces end in Ga. The insulator has just enough extra anions to take the electrons of the faces' cut bonds. The insulator was melted and quenched between the faces by the learned potential PET-MAD, with every mass set to 25 u, under restraints that keep the channel whole, its back bonds free of anions, the anions apart and the film unpolarised. Then r²SCAN relaxed it for up to about eight steps at one k-point, with the channel's inner planes held, and lined up the two sides by the potentials at their atoms. The insulator's edges are medians over 6 cells of the glass alone, which PET-MAD quenched and r²SCAN relaxed. They are from PBE0 with 1/ε∞ of exact exchange, in one snapshot of PET-MAD's zero-point and 300 K vibrations. The channel's edges are HSE06's at r²SCAN's lattice, with the valence edge raised as spin–orbit coupling raises r²SCAN's. The code is our DFT code, but for the channel's lattice and spin–orbit shift and the glass's ε∞, which are VASP's.", "check_against_measurements": {"summary": "This method failed its check, against internal photoemission from one group on 12 channels and photoemission from seven groups on silicon. Between channels, a change in the insulator's conduction edge over the channel's valence edge was 0.68 eV off (root mean square), where 0.5 was allowed and predicting no change gives 0.70. A change of insulator was 0.69 eV off for electrons, against 0.64, and 0.87 for holes, against 0.92. Without silica, both were about twice as far off as predicting no change. Against internal photoemission, the conduction edges of insulators other than silica lay 0.5 eV too low on silicon, on average, and 0.5 eV too high on germanium. Barriers for holes were 0.7 eV too high on average, and Al₂O₃'s and HfO₂'s on silicon 0.9 to 2.3 eV too high. Nine of the alloy channels weren't compared, SiGe among them. The channel's gap, which the barrier for electrons subtracts, is unchecked, as are the density, the permittivity and the bonds.", "properties": {}}, "caveats": ["The potential feels no long-range field, and it sets where the ions near the interface end up, and so the interface's dipole. Melting eight pairs again in r²SCAN moved their mean barriers by up to 0.7 eV, and the standard errors leave that out.", "A stack has a gap if r²SCAN gives it over 0.3 eV at its one k-point. The others are averaged in, and the mean is unsound if they are the majority.", "By our own rule, a cell is partly crystallised if its cations' strongest Bragg peak is over half a perfect crystal's. Glassy ones have 0.15 to 0.4 of it, and some lie between.", "The hybrid's gaps of these glasses can miss those of real films by about 2 eV either way. Silica's is 9.9 eV against a measured 8.9 (Afanas'ev and Stesmans, 2000)."], "this_stack": {"electron_barrier_ev": 2.24, "hole_barrier_ev": 2.907, "r2scan_gap_at_one_k_point_ev": 1.808}, "mean_of_all_stacks": {"electron_barrier_ev": 2.149, "hole_barrier_ev": 2.997, "percent_with_a_gap": 100.0}, "partly_crystallised": false, "strongest_bragg_peak_of_the_cations": 0.202, "mean_atom_of_the_channel_faces": {"bonds_to_insulator_anions": 2.0, "bonds_to_insulator_cations": 0.0, "bonds_along_the_face": 0.0, "share_with_under_four_bonds": 0.0}, "largest_force_left_ev_angstrom": 0.089, "quench_ps": 13.8, "structure_from_learned_potential": {"lattice_angstrom": [[11.336, 0.0, 0.0], [0.0, 11.336, 0.0], [0.0, 0.0, 30.224]], "sites_fractional": [["Ga", 0.0448, 0.9949, 0.4702], ["Ga", 0.2393, 0.2218, 0.4652], ["Ga", 0.0217, 0.5251, 0.4582], ["Ga", 0.233, 0.7313, 0.475], ["Ga", 0.5243, 0.0017, 0.4673], ["Ga", 0.7376, 0.2119, 0.4774], ["Ga", 0.5447, 0.5063, 0.4727], ["Ga", 0.7377, 0.7377, 0.4674], ["As", 0.1304, 0.3684, 0.4211], ["As", 0.3836, 0.1172, 0.4212], ["As", 0.1404, 0.8648, 0.4191], ["As", 0.3863, 0.6215, 0.4305], ["As", 0.6425, 0.3653, 0.425], ["As", 0.8851, 0.1132, 0.4287], ["As", 0.6375, 0.877, 0.419], ["As", 0.876, 0.6333, 0.4186], ["Ga", 0.9966, 0.247, 0.3766], ["Ga", 0.2538, 0.9993, 0.3738], ["Ga", 0.0033, 0.7557, 0.3734], ["Ga", 0.2594, 0.5022, 0.3779], ["Ga", 0.5037, 0.2533, 0.3762], ["Ga", 0.7599, 0.0043, 0.3748], ["Ga", 0.4987, 0.7486, 0.3774], ["Ga", 0.7521, 0.4993, 0.3749], ["As", 0.125, 0.125, 0.3282], ["As", 0.375, 0.375, 0.3282], ["As", 0.125, 0.625, 0.3282], ["As", 0.375, 0.875, 0.3282], ["As", 0.625, 0.125, 0.3282], ["As", 0.875, 0.375, 0.3282], ["As", 0.625, 0.625, 0.3282], ["As", 0.875, 0.875, 0.3282], ["Ga", 0.0, 0.0, 0.2813], ["Ga", 0.25, 0.25, 0.2813], ["Ga", 0.0, 0.5, 0.2813], ["Ga", 0.25, 0.75, 0.2813], ["Ga", 0.5, 0.0, 0.2813], ["Ga", 0.75, 0.25, 0.2813], ["Ga", 0.5, 0.5, 0.2813], ["Ga", 0.75, 0.75, 0.2813], ["As", 0.125, 0.375, 0.2344], ["As", 0.375, 0.125, 0.2344], ["As", 0.125, 0.875, 0.2344], ["As", 0.375, 0.625, 0.2344], ["As", 0.625, 0.375, 0.2344], ["As", 0.875, 0.125, 0.2344], ["As", 0.625, 0.875, 0.2344], ["As", 0.875, 0.625, 0.2344], ["Ga", 0.0, 0.25, 0.1875], ["Ga", 0.25, 0.0, 0.1875], ["Ga", 0.0, 0.75, 0.1875], ["Ga", 0.25, 0.5, 0.1875], ["Ga", 0.5, 0.25, 0.1875], ["Ga", 0.75, 0.0, 0.1875], ["Ga", 0.5, 0.75, 0.1875], ["Ga", 0.75, 0.5, 0.1875], ["As", 0.125, 0.125, 0.1407], ["As", 0.375, 0.375, 0.1407], ["As", 0.125, 0.625, 0.1407], ["As", 0.375, 0.875, 0.1407], ["As", 0.625, 0.125, 0.1407], ["As", 0.875, 0.375, 0.1407], ["As", 0.625, 0.625, 0.1407], ["As", 0.875, 0.875, 0.1407], ["Ga", 0.9962, 0.0054, 0.0927], ["Ga", 0.2383, 0.2552, 0.0903], ["Ga", 0.0009, 0.497, 0.0912], ["Ga", 0.2416, 0.7577, 0.0963], ["Ga", 0.4907, 0.0062, 0.0936], ["Ga", 0.7477, 0.2527, 0.0933], ["Ga", 0.4957, 0.5082, 0.0956], ["Ga", 0.7485, 0.7507, 0.0921], ["As", 0.1136, 0.3729, 0.0376], ["As", 0.3526, 0.1179, 0.0434], ["As", 0.1181, 0.876, 0.0469], ["As", 0.3621, 0.6302, 0.0528], ["As", 0.624, 0.3894, 0.0493], ["As", 0.8698, 0.1271, 0.044], ["As", 0.6135, 0.8773, 0.0483], ["As", 0.8755, 0.6228, 0.0433], ["Ga", 0.9699, 0.2465, 0.9865], ["Ga", 0.2494, 0.9627, 0.9908], ["Ga", 0.0137, 0.7368, 0.9981], ["Ga", 0.2301, 0.5329, 0.0014], ["Ga", 0.4909, 0.2572, 0.0129], ["Ga", 0.7112, 0.0251, 0.0044], ["Ga", 0.4706, 0.7621, 0.0062], ["Ga", 0.7733, 0.4733, 0.9983], ["O", 0.3036, 0.2563, 0.5211], ["O", 0.2674, 0.3954, 0.6977], ["O", 0.7263, 0.5217, 0.5705], ["Hf", 0.0821, 0.5049, 0.5599], ["O", 0.2719, 0.4041, 0.8698], ["Al", 0.8855, 0.1768, 0.5623], ["O", 0.704, 0.427, 0.7497], ["Hf", 0.1576, 0.4657, 0.7498], ["O", 0.4873, 0.6689, 0.562], ["O", 0.4896, 0.5297, 0.717], ["Hf", 0.0341, 0.0244, 0.8968], ["O", 0.5019, 0.4055, 0.5238], ["Hf", 0.8192, 0.4154, 0.8986], ["O", 0.7777, 0.7962, 0.5253], ["O", 0.1626, 0.1089, 0.8584], ["O", 0.6464, 0.623, 0.4957], ["O", 0.5546, 0.8257, 0.8931], ["Al", 0.8814, 0.9064, 0.5431], ["O", 0.2427, 0.6581, 0.8678], ["O", 0.5051, 0.3002, 0.7768], ["O", 0.4637, 0.2907, 0.8619], ["O", 0.9909, 0.7961, 0.9424], ["O", 0.8023, 0.5788, 0.8663], ["O", 0.4792, 0.0894, 0.8151], ["Hf", 0.6256, 0.6523, 0.9142], ["Hf", 0.3376, 0.3299, 0.8123], ["Al", 0.0247, 0.9306, 0.7399], ["Al", 0.4264, 0.8933, 0.912], ["Hf", 0.229, 0.7778, 0.8134], ["Al", 0.8263, 0.0872, 0.7925], ["O", 0.883, 0.7155, 0.8061], ["O", 0.5339, 0.2299, 0.6016], ["Hf", 0.6274, 0.255, 0.8366], ["Hf", 0.5921, 0.9089, 0.6604], ["O", 0.2772, 0.2299, 0.6129], ["O", 0.0228, 0.8939, 0.5181], ["O", 0.0322, 0.1577, 0.6576], ["Hf", 0.6754, 0.2592, 0.6466], ["Al", 0.2688, 0.0536, 0.7422], ["O", 0.9515, 0.4698, 0.5093], ["O", 0.8459, 0.0513, 0.5332], ["O", 0.6877, 0.0074, 0.9437], ["O", 0.9442, 0.0949, 0.8345], ["O", 0.1304, 0.4647, 0.6279], ["O", 0.9416, 0.8696, 0.5951], ["O", 0.8995, 0.7625, 0.7229], ["Hf", 0.4151, 0.4215, 0.9111], ["O", 0.4644, 0.2885, 0.9528], ["O", 0.2714, 0.1775, 0.7879], ["O", 0.8108, 0.1627, 0.6142], ["Hf", 0.3303, 0.0438, 0.8433], ["Hf", 0.4205, 0.144, 0.6583], ["O", 0.9453, 0.6024, 0.6534], ["Al", 0.5596, 0.3938, 0.7327], ["Hf", 0.124, 0.8262, 0.5744], ["Al", 0.371, 0.5018, 0.6773], ["O", 0.466, 0.7711, 0.6813], ["O", 0.768, 0.4114, 0.6594], ["O", 0.1707, 0.9481, 0.9371], ["O", 0.6082, 0.1522, 0.9943], ["Al", 0.8321, 0.4314, 0.5433], ["O", 0.3732, 0.8556, 0.9665], ["Hf", 0.7751, 0.5436, 0.8011], ["Hf", 0.7712, 0.8275, 0.7652], ["O", 0.1017, 0.0636, 0.7538], ["Al", 0.1373, 0.0343, 0.6629], ["O", 0.5363, 0.2927, 0.6887], ["O", 0.9145, 0.5123, 0.7628], ["O", 0.1621, 0.9997, 0.6039], ["O", 0.6605, 0.6706, 0.7787], ["O", 0.3193, 0.4691, 0.7771], ["Hf", 0.0727, 0.1825, 0.8024], ["Hf", 0.9173, 0.7449, 0.8781], ["O", 0.0936, 0.6064, 0.7188], ["O", 0.1068, 0.7621, 0.6464], ["O", 0.2821, 0.9478, 0.7906], ["O", 0.9235, 0.4385, 0.59], ["O", 0.4175, 0.9733, 0.6389], ["O", 0.6828, 0.1543, 0.7806], ["Hf", 0.4712, 0.2172, 0.5407], ["O", 0.6774, 0.2965, 0.9047], ["Hf", 0.4215, 0.8849, 0.5641], ["Al", 0.5299, 0.137, 0.7642], ["O", 0.9843, 0.4016, 0.8767], ["O", 0.2451, 0.1467, 0.6871], ["Hf", 0.5785, 0.1564, 0.9278], ["O", 0.8848, 0.932, 0.887], ["Hf", 0.871, 0.072, 0.6691], ["O", 0.3846, 0.0615, 0.5541], ["O", 0.7951, 0.2834, 0.5305], ["O", 0.151, 0.1028, 0.4941], ["Hf", 0.1656, 0.7589, 0.9157], ["Hf", 0.1224, 0.5025, 0.8581], ["Al", 0.8267, 0.5292, 0.6247], ["O", 0.0428, 0.3593, 0.7103], ["O", 0.7774, 0.9184, 0.66], ["O", 0.13, 0.3568, 0.804], ["O", 0.8729, 0.9873, 0.7484], ["O", 0.5904, 0.1432, 0.4976], ["O", 0.5238, 0.5355, 0.884], ["O", 0.1119, 0.5994, 0.8006], ["O", 0.7602, 0.7676, 0.906], ["O", 0.296, 0.7956, 0.6009], ["Hf", 0.9094, 0.7806, 0.6525], ["Hf", 0.1958, 0.1411, 0.5616], ["O", 0.0571, 0.666, 0.5712], ["Hf", 0.7081, 0.9324, 0.8831], ["O", 0.3165, 0.8729, 0.8703], ["O", 0.4371, 0.0489, 0.906], ["O", 0.13, 0.6111, 0.4887], ["O", 0.2574, 0.8247, 0.5244], ["Al", 0.1066, 0.6029, 0.6598], ["O", 0.276, 0.6233, 0.671], ["O", 0.2549, 0.4944, 0.5515], ["O", 0.6044, 0.0854, 0.6635], ["O", 0.7495, 0.3831, 0.8328], ["O", 0.7453, 0.9385, 0.815], ["O", 0.7339, 0.5285, 0.9434], ["O", 0.3146, 0.4934, 0.9539], ["O", 0.0381, 0.6236, 0.8958], ["O", 0.3691, 0.7278, 0.7752], ["O", 0.5507, 0.6681, 0.9699], ["O", 0.9103, 0.2316, 0.7719], ["Hf", 0.1512, 0.3031, 0.658], ["O", 0.8706, 0.365, 0.9662], ["O", 0.2265, 0.9356, 0.6997], ["O", 0.1559, 0.6663, 0.9769], ["O", 0.0379, 0.2136, 0.5657], ["O", 0.7624, 0.6874, 0.6231], ["O", 0.6253, 0.8501, 0.7277], ["O", 0.0007, 0.1465, 0.9405], ["Hf", 0.8658, 0.3557, 0.7272], ["Al", 0.9999, 0.6731, 0.7617], ["Hf", 0.6638, 0.6961, 0.5652], ["O", 0.4296, 0.0833, 0.7249], ["Hf", 0.5096, 0.7015, 0.7411], ["O", 0.5872, 0.8518, 0.5961], ["O", 0.0056, 0.9472, 0.6805], ["O", 0.088, 0.8111, 0.7691], ["O", 0.083, 0.8388, 0.8623], ["Hf", 0.2944, 0.8006, 0.6649], ["O", 0.6604, 0.104, 0.8688], ["Hf", 0.4157, 0.511, 0.5681], ["O", 0.4374, 0.4647, 0.6282], ["O", 0.4993, 0.8859, 0.5069], ["O", 0.7892, 0.2071, 0.6981]]}, "structure_after_r2scan": {"lattice_angstrom": [[11.336, 0.0, 0.0], [0.0, 11.336, 0.0], [0.0, 0.0, 30.224]], "sites_fractional": [["Ga", 0.042, 0.9968, 0.4704], ["Ga", 0.2367, 0.2237, 0.4657], ["Ga", 0.0187, 0.5261, 0.458], ["Ga", 0.2299, 0.7315, 0.4755], ["Ga", 0.5215, 0.0025, 0.4672], ["Ga", 0.7356, 0.2126, 0.4779], ["Ga", 0.5423, 0.5065, 0.473], ["Ga", 0.7346, 0.7394, 0.4674], ["As", 0.1286, 0.3697, 0.4215], ["As", 0.3809, 0.1182, 0.4216], ["As", 0.1385, 0.8656, 0.4195], ["As", 0.3843, 0.6218, 0.4311], ["As", 0.6419, 0.3657, 0.4252], ["As", 0.8832, 0.1141, 0.4291], ["As", 0.6354, 0.8783, 0.4188], ["As", 0.8737, 0.6349, 0.4187], ["Ga", 0.9961, 0.2469, 0.3768], ["Ga", 0.2526, 0.9987, 0.3739], ["Ga", 0.0029, 0.7557, 0.3734], ["Ga", 0.2586, 0.5023, 0.378], ["Ga", 0.5032, 0.2528, 0.3764], ["Ga", 0.7597, 0.0047, 0.3748], ["Ga", 0.4978, 0.748, 0.3776], ["Ga", 0.7516, 0.4991, 0.375], ["As", 0.125, 0.125, 0.3282], ["As", 0.375, 0.375, 0.3282], ["As", 0.125, 0.625, 0.3282], ["As", 0.375, 0.875, 0.3282], ["As", 0.625, 0.125, 0.3282], ["As", 0.875, 0.375, 0.3282], ["As", 0.625, 0.625, 0.3282], ["As", 0.875, 0.875, 0.3282], ["Ga", 0.0, 0.0, 0.2813], ["Ga", 0.25, 0.25, 0.2813], ["Ga", 0.0, 0.5, 0.2813], ["Ga", 0.25, 0.75, 0.2813], ["Ga", 0.5, 0.0, 0.2813], ["Ga", 0.75, 0.25, 0.2813], ["Ga", 0.5, 0.5, 0.2813], ["Ga", 0.75, 0.75, 0.2813], ["As", 0.125, 0.375, 0.2344], ["As", 0.375, 0.125, 0.2344], ["As", 0.125, 0.875, 0.2344], ["As", 0.375, 0.625, 0.2344], ["As", 0.625, 0.375, 0.2344], ["As", 0.875, 0.125, 0.2344], ["As", 0.625, 0.875, 0.2344], ["As", 0.875, 0.625, 0.2344], ["Ga", 0.0, 0.25, 0.1875], ["Ga", 0.25, 0.0, 0.1875], ["Ga", 0.0, 0.75, 0.1875], ["Ga", 0.25, 0.5, 0.1875], ["Ga", 0.5, 0.25, 0.1875], ["Ga", 0.75, 0.0, 0.1875], ["Ga", 0.5, 0.75, 0.1875], ["Ga", 0.75, 0.5, 0.1875], ["As", 0.125, 0.125, 0.1407], ["As", 0.375, 0.375, 0.1407], ["As", 0.125, 0.625, 0.1407], ["As", 0.375, 0.875, 0.1407], ["As", 0.625, 0.125, 0.1407], ["As", 0.875, 0.375, 0.1407], ["As", 0.625, 0.625, 0.1407], ["As", 0.875, 0.875, 0.1407], ["Ga", 0.9961, 0.0058, 0.0926], ["Ga", 0.2378, 0.2547, 0.0901], ["Ga", 0.0001, 0.4975, 0.0912], ["Ga", 0.2414, 0.758, 0.0961], ["Ga", 0.4911, 0.0057, 0.0933], ["Ga", 0.7471, 0.2529, 0.0932], ["Ga", 0.4956, 0.5084, 0.0956], ["Ga", 0.7481, 0.7503, 0.0923], ["As", 0.1119, 0.3723, 0.0375], ["As", 0.3516, 0.1162, 0.0431], ["As", 0.1188, 0.877, 0.0465], ["As", 0.3617, 0.63, 0.0526], ["As", 0.6235, 0.3897, 0.0491], ["As", 0.8686, 0.1263, 0.0439], ["As", 0.6132, 0.8754, 0.0479], ["As", 0.874, 0.623, 0.0433], ["Ga", 0.9674, 0.2458, 0.9861], ["Ga", 0.2502, 0.9616, 0.9895], ["Ga", 0.012, 0.7383, 0.9983], ["Ga", 0.2277, 0.5332, 0.0019], ["Ga", 0.4896, 0.2571, 0.0132], ["Ga", 0.7088, 0.0256, 0.0045], ["Ga", 0.4699, 0.7608, 0.0054], ["Ga", 0.7732, 0.4723, 0.9983], ["O", 0.3005, 0.2592, 0.5214], ["O", 0.2605, 0.399, 0.6972], ["O", 0.7198, 0.5249, 0.5702], ["Hf", 0.0772, 0.5092, 0.559], ["O", 0.2675, 0.4071, 0.8698], ["Al", 0.8817, 0.181, 0.5624], ["O", 0.6979, 0.4312, 0.7492], ["Hf", 0.1505, 0.4687, 0.7495], ["O", 0.4816, 0.6715, 0.5611], ["O", 0.4829, 0.5331, 0.7168], ["Hf", 0.0308, 0.0246, 0.896], ["O", 0.4984, 0.406, 0.5235], ["Hf", 0.8123, 0.417, 0.8981], ["O", 0.7732, 0.7996, 0.5252], ["O", 0.1578, 0.1109, 0.8579], ["O", 0.643, 0.6249, 0.4951], ["O", 0.5525, 0.8247, 0.8915], ["Al", 0.877, 0.9098, 0.543], ["O", 0.2381, 0.6592, 0.8677], ["O", 0.5, 0.3038, 0.7766], ["O", 0.4578, 0.2922, 0.8618], ["O", 0.9882, 0.7973, 0.9426], ["O", 0.7911, 0.5828, 0.8665], ["O", 0.473, 0.0941, 0.8146], ["Hf", 0.6251, 0.6526, 0.9131], ["Hf", 0.332, 0.333, 0.8119], ["Al", 0.019, 0.9331, 0.7396], ["Al", 0.4243, 0.8923, 0.9108], ["Hf", 0.2229, 0.7805, 0.8135], ["Al", 0.8207, 0.0889, 0.7923], ["O", 0.8768, 0.7171, 0.806], ["O", 0.5279, 0.2329, 0.6012], ["Hf", 0.6207, 0.2553, 0.8369], ["Hf", 0.5858, 0.9122, 0.6606], ["O", 0.2703, 0.2328, 0.6133], ["O", 0.0187, 0.8958, 0.5182], ["O", 0.0256, 0.1607, 0.6579], ["Hf", 0.6689, 0.262, 0.646], ["Al", 0.2624, 0.057, 0.7423], ["O", 0.9467, 0.4723, 0.509], ["O", 0.8433, 0.0555, 0.5329], ["O", 0.6848, 0.0081, 0.9438], ["O", 0.9381, 0.0986, 0.8347], ["O", 0.1231, 0.4684, 0.6277], ["O", 0.9358, 0.8738, 0.5951], ["O", 0.893, 0.7652, 0.7228], ["Hf", 0.4108, 0.4218, 0.911], ["O", 0.4614, 0.2881, 0.9529], ["O", 0.265, 0.1808, 0.7876], ["O", 0.8055, 0.1656, 0.614], ["Hf", 0.3256, 0.0459, 0.8432], ["Hf", 0.414, 0.1471, 0.6582], ["O", 0.9387, 0.6065, 0.6532], ["Al", 0.5536, 0.3974, 0.7324], ["Hf", 0.1192, 0.8298, 0.5744], ["Al", 0.3642, 0.5055, 0.677], ["O", 0.4591, 0.7739, 0.6813], ["O", 0.7621, 0.4142, 0.6591], ["O", 0.1686, 0.9475, 0.9367], ["O", 0.6068, 0.1524, 0.9948], ["Al", 0.8267, 0.4359, 0.543], ["O", 0.3724, 0.8549, 0.9658], ["Hf", 0.7679, 0.5462, 0.8008], ["Hf", 0.7651, 0.8296, 0.7651], ["O", 0.0954, 0.0658, 0.754], ["Al", 0.131, 0.0383, 0.6629], ["O", 0.531, 0.296, 0.6887], ["O", 0.909, 0.5145, 0.7635], ["O", 0.1565, 0.0032, 0.6041], ["O", 0.6539, 0.6737, 0.7785], ["O", 0.313, 0.4721, 0.777], ["Hf", 0.0668, 0.1854, 0.8021], ["Hf", 0.9125, 0.7469, 0.8783], ["O", 0.086, 0.6088, 0.7186], ["O", 0.1005, 0.7659, 0.6467], ["O", 0.2758, 0.9508, 0.7908], ["O", 0.9178, 0.444, 0.5897], ["O", 0.4119, 0.9768, 0.6391], ["O", 0.6773, 0.1563, 0.7808], ["Hf", 0.4685, 0.218, 0.5399], ["O", 0.6739, 0.2955, 0.9047], ["Hf", 0.4164, 0.8864, 0.5639], ["Al", 0.5245, 0.1409, 0.7636], ["O", 0.9775, 0.4051, 0.8763], ["O", 0.2388, 0.1505, 0.6876], ["Hf", 0.5744, 0.1559, 0.9282], ["O", 0.8815, 0.9327, 0.8865], ["Hf", 0.8648, 0.0751, 0.669], ["O", 0.3806, 0.0637, 0.5539], ["O", 0.7915, 0.2868, 0.5305], ["O", 0.1474, 0.1052, 0.4942], ["Hf", 0.1612, 0.7584, 0.916], ["Hf", 0.117, 0.5037, 0.8576], ["Al", 0.8202, 0.5331, 0.6244], ["O", 0.036, 0.3622, 0.7103], ["O", 0.7708, 0.9215, 0.66], ["O", 0.1247, 0.3597, 0.8039], ["O", 0.8674, 0.9899, 0.7481], ["O", 0.5878, 0.1446, 0.4973], ["O", 0.5207, 0.5346, 0.8843], ["O", 0.1054, 0.6022, 0.8006], ["O", 0.7584, 0.7708, 0.9086], ["O", 0.2905, 0.7993, 0.6012], ["Hf", 0.9033, 0.784, 0.6524], ["Hf", 0.1917, 0.1442, 0.5618], ["O", 0.0536, 0.6695, 0.5719], ["Hf", 0.7051, 0.9333, 0.8832], ["O", 0.3144, 0.8734, 0.8692], ["O", 0.4328, 0.048, 0.9062], ["O", 0.1251, 0.613, 0.4891], ["O", 0.254, 0.8272, 0.5244], ["Al", 0.0998, 0.6065, 0.6593], ["O", 0.2691, 0.6267, 0.6713], ["O", 0.2507, 0.4978, 0.5519], ["O", 0.5986, 0.0889, 0.6635], ["O", 0.7409, 0.3863, 0.8327], ["O", 0.7413, 0.941, 0.8148], ["O", 0.7326, 0.5296, 0.9439], ["O", 0.3134, 0.494, 0.9547], ["O", 0.0327, 0.6255, 0.8952], ["O", 0.363, 0.7312, 0.7749], ["O", 0.5494, 0.6677, 0.9687], ["O", 0.9044, 0.2335, 0.7715], ["Hf", 0.1441, 0.3074, 0.6576], ["O", 0.8674, 0.3638, 0.9662], ["O", 0.2199, 0.9391, 0.6998], ["O", 0.1523, 0.6652, 0.9771], ["O", 0.0341, 0.2181, 0.5664], ["O", 0.7554, 0.69, 0.623], ["O", 0.6195, 0.8526, 0.7274], ["O", 0.9979, 0.1448, 0.9405], ["Hf", 0.8588, 0.3578, 0.727], ["Al", 0.9931, 0.6755, 0.7616], ["Hf", 0.6582, 0.6998, 0.5648], ["O", 0.4236, 0.0863, 0.7248], ["Hf", 0.5032, 0.7049, 0.7409], ["O", 0.5808, 0.8531, 0.5965], ["O", 0.9997, 0.9502, 0.6804], ["O", 0.0809, 0.8136, 0.7692], ["O", 0.0795, 0.8407, 0.8627], ["Hf", 0.2876, 0.8039, 0.6651], ["O", 0.6533, 0.1033, 0.869], ["Hf", 0.4119, 0.5132, 0.5674], ["O", 0.431, 0.4694, 0.6278], ["O", 0.4975, 0.8883, 0.5073], ["O", 0.7827, 0.2101, 0.6978]]}, "definitions": "The barrier for holes is the channel's valence edge less the insulator's, and that for electrons is the insulator's conduction edge less the channel's. By our own rule, the glass's valence edge passes over one filled level for every 20 anions, which in oxides usually puts it 0.2 to 0.7 eV under the highest, and with nitrogen can put it further. Its conduction edge passes over up to as many empty levels that are spread over fewer than ten atoms.", "run_times": ["r²SCAN and HSE06 on the channel's crystal in our DFT code (8 atoms): 46 s on 16 vCPUs (Intel Xeon).", "melt, quench and vibrations of the glass with PET-MAD, 6 runs (114 atoms): 2,317 to 2,909 s each on 4 vCPUs (AMD EPYC).", "r²SCAN relaxation of the glass in our DFT code, 6 runs (114 atoms): 196 to 564 s each on 16 vCPUs (AMD EPYC, Intel Xeon).", "levels of the glass in our DFT code, once with HSE06 and twice with dielectric-dependent PBE0, 6 runs (114 atoms): 466 to 752 s each on 16 vCPUs (AMD EPYC).", "melt and quench of the insulator on the channel with PET-MAD, 10 runs (234 atoms): 671 to 1,952 s each on 16 vCPUs (AMD EPYC, Intel Xeon).", "r²SCAN relaxation of the stack in our DFT code, 10 runs (234 atoms): 262 to 529 s each on 16 vCPUs (AMD EPYC, Intel Xeon)."]}